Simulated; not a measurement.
{"formula": "SrCuSbTe3", "space_group": "P2_1/m", "property": "effective masses", "method": {"name": "r²SCAN+rVV10 without spin–orbit coupling or phonons, as the bare bands' conductivity masses, averaged over each edge's carriers at 300 K", "program": "The DFT code and BoltzTraP2 26.3.1", "known_error": "In our tests against HSE06 with spin–orbit coupling, r²SCAN's mean masses were 8% off for the electrons of 12 semiconductors and 13% off for the holes of nine, which were mostly too light."}, "notes": ["A carrier's mass is the harmonic mean over directions.", "The distance to the next band is the least at one k-point, among the states within 0.1 eV of the edge.", "Spin–orbit coupling on its heavy atoms can change the masses markedly.", "Coordinates of k are in the reciprocal axes of the conventional cell.", "The remaining notes are on the crystal's structure and ground state.", "r²SCAN+rVV10 puts Cu's and Ag's filled d levels too high, so such a compound's gap is typically 0.6 to 1.1 eV too narrow, and can close.", "With spin–orbit coupling a gap in r²SCAN+rVV10 is usually too narrow, so it needn't be nearer the real one than the gap without."], "structure": {"cell": {"a": 9.194, "b": 4.318, "c": 9.451, "beta": 102.59}, "sites": [["Sr", "2e", 0.1722, 0.25, 0.2491], ["Cu", "2e", 0.0653, 0.25, 0.5685], ["Sb", "2e", 0.663, 0.25, 0.1492], ["Te", "2e", 0.1105, 0.25, 0.8706], ["Te", "2e", 0.5654, 0.25, 0.8215], ["Te", "2e", 0.7765, 0.25, 0.4783]], "relaxed_in": "r²SCAN+rVV10", "starting_structure": "a calculated one from the Alexandria database"}, "values": {"electron_mass_mₑ": 0.26, "electron_masses_by_direction_mₑ": {"along b": 0.13, "at 2° from the normal to the bc plane": 0.35, "at 2° from c": 1.4}, "electron_density_of_states_mass_mₑ": 0.37, "effective_density_of_conduction_states_at_300_K_per_cm3": 5.7e+18, "conduction_bottom_at": "zone-boundary point k = (0.5, 0, 0)", "distance_to_the_next_conduction_band_eV": 0.21, "hole_mass_mₑ": 0.82, "hole_masses_by_direction_mₑ": {"along b": 0.28, "at 10° from the normal to the ab plane": 22, "at 10° from a": 35}, "hole_density_of_states_mass_mₑ": 3.6, "effective_density_of_valence_states_at_300_K_per_cm3": 1.7e+20, "valence_top_at": "near k = (0.14, 0, −0.36)", "distance_to_the_next_valence_band_eV": 0.3}, "ground_state": {"method": "r²SCAN+rVV10", "program": "dft", "energy_above_hull_meV_per_atom": 60, "magnetic_order": "none"}, "run_times": {"this_property": ["r²SCAN+rVV10 single point with band energies, 6 runs (12 atoms, 72 k-points): from 13 s (bands at 48 k-points) to 51 s (bands at 320 k-points) on 16 vCPUs (AMD EPYC), summing to 2.8 min.", "r²SCAN+rVV10 single point with band energies (12 atoms, 72 k-points, bands at 1 k-point): 18 s on 4 vCPUs (AMD EPYC).", "BoltzTraP2, band interpolation and Boltzmann transport (12 atoms, 5 bands, 721 irreducible k-points): 21 s on 4 vCPUs (AMD EPYC).", "Together these used 47 vCPU-minutes."]}}